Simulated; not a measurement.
{"film": "amorphous In–Ga–Zn oxide (In:Ga:Zn = 1:4:1)", "defect": "an oxygen vacancy", "method": "Plane-wave PAW DFT in VASP 6.6.1, with the potentials In_d, Ga_d_GW, Zn, O and H, at 450 eV, in a periodic amorphous cell of about 72 metal atoms, made self-consistent at the one k-point (¼, ¼, ¼). Each run begins with a rough one in PBEsol, which in a charged cell gives a BRMIX warning, as it starts from neutral atoms. Every run is a single point at a structure that r²SCAN relaxed in our DFT code, in a cell that a learned potential had quenched. A defect's structure is a minimum from a search about one site. It needn't be the lowest there, nor its charge the stable one. The cell has one defect for about 100 O, and a uniform background cancels any charge. Its O are matched to the perfect film's by the least movement, which also names any vacant site, and a distance from the defect is from the nearest of that site and its H. r²SCAN and LAK are meta-GGAs, and HSE06 is a screened hybrid. A shift is a core electron's binding energy, as XPS sees it, less its element's mean in the perfect cell. An initial-state shift has no hole, and is that of the depth of r²SCAN's 1s level, for the metals too. A shift with the hole comes from the cost in total energy of taking an electron from one atom's O 1s, In 3d, Ga 2p or Zn 2p shell and out of the cell, while the valence electrons relax, without spin, and the atoms and the other core electrons are held. That cost less the 1s level's depth is set against its mean over eight O, or two atoms of that metal, drawn at random from the perfect cell, and the difference is added to the initial-state shift. A defect's cell is aligned with the perfect one on the levels of the half of the atoms that lie furthest from the defect. The atoms described are any hydroxyl's O, the nearest metal to any H on metal and, where electrons are trapped, the nearby metal or pair of metals whose spheres gain most s electrons in r²SCAN. Beside an H, those must also match the metals that hold the electrons in our DFT code. If that leaves no O or no metal, the most changed one is added, which is that within 4 Å whose 1s level the defect moves most, up or down. In, Ga and Zn count as bonded to O within 2.65, 2.35 and 2.5 Å, and to H within 2.45, 2.2 and 2.25, and H to O within 1.3.", "film's_making": "The film is modelled by 8 cubic, periodic and stoichiometric cells of 174 atoms, with no surface and no hydrogen of their own. A learned potential cooled each from a melt, at 10 K/ps from 1,900 to 700 K, at no pressure. r²SCAN relaxed the cells to zero pressure, though a cube keeps a shear stress of about 1 GPa, and aged them: it put a vacancy (neutral, and +2) or a proton at each O, or a hydride beside each metal atom, relaxed, undid that and relaxed again, and kept any form that was over 0.04 eV lower with no O–O or metal–metal bond. A wider search can still find lower ones. A sputtered or ALD film isn't made so, and its structure may differ.", "known_errors": "An initial-state shift can have the wrong sign beside a defect: in our first 450 or so defects, r²SCAN's hole added 0.4 to 1.0 eV at a hydroxyl, and took 0.3 to 1.0 eV from a metal with trapped electrons, 0.2 ± 0.1 from a hydride's metal and 0.1 ± 0.2 from an O beside a vacancy. Beside a charged defect that was alone, with no free carriers, the shifts would be roughly 0.2 eV higher for each positive charge and lower for each negative one, which can be 100% of them, and that isn't added. The few drawn atoms leave the zero of the shifts with a hole unsure by about 0.04 eV, or 8% of a shift of 0.5 eV. In five defects' cells, a cutoff of 600 eV or four k-points moved r²SCAN's shifts by at most 0.01 eV, or 2% of their mean size. Between gases, such shifts were within about 5% of those of PySCF with all electrons, though each metal had only two or three gases. No larger cell was tried, and no second code has repeated a film.", "lab_check": "Against hydroxyls' measured O 1s shifts in eight crystalline hydroxides and oxyhydroxides, r²SCAN's were 14% (0.16 eV) off on average, mostly too small, which passes our bar of 25%. LAK's and HSE06's were 12% off. In amorphous InGaZnO₄, ZnGa₂O₄ and ZnAl₂O₄, seven separations of O 1s from a metal's line, less the same in that metal's own oxide, were 92% (0.23 eV) off in r²SCAN, which misses that bar, though the sources themselves scatter by 0.1 to 0.3 eV. The shifts of metal–metal bonds in GaSe and InSe had the right sign and were 33% too small, but are too few for a test. No shift at a vacancy or a hydride was checked.", "series": "XPS shifts: oxygen vacancies in amorphous In–Ga–Zn oxide (In:Ga:Zn = 1:4:1)", "cell": {"name": "cell 3, site 129", "atoms_with_no_defect": "In12 Ga48 Zn12 O102", "side_Å": 12.95, "film's_density_g/cm³": 5.53}, "charge": "0", "metals_about_the_vacant_site_in_the_perfect_film": "InGa3", "atoms_within_4_Å_of_the_defect_or_described_below,_by_their_numbers_in_this_cell,_xyz_in_Å": "the vacant site: 0.00 0.00 0.00; Ga 36: 0.80 -0.12 1.32; Ga 16: -1.03 -1.53 -0.76; O 116: -1.95 0.16 -1.20; Ga 59: -1.83 1.57 -0.07; In 2: 1.36 0.16 -2.07; O 75: 1.90 1.67 -0.71; O 117: -0.20 -1.16 -2.49; O 88: -1.90 -1.82 0.87; O 155: -0.72 2.70 -1.03; O 86: -2.11 1.38 1.74; O 167: 2.50 -1.42 -1.11; O 123: 0.85 1.33 2.65; O 172: 0.18 -3.09 -0.42; O 80: 2.79 0.12 1.46; O 156: 0.16 -1.17 2.94; Ga 31: 0.84 3.08 -0.10; Ga 14: -1.54 0.51 -3.01; Ga 29: -1.14 -2.34 2.51; O 162: 0.04 1.34 -3.47; Ga 27: -0.77 2.38 2.86; O 77: 0.00 3.51 1.48; Ga 39: 1.95 -3.18 -0.93; O 160: -2.36 -2.49 -1.73; Ga 28: 3.60 1.52 0.09", "atoms": [{"line": "O 1s of atom 156", "is": "the most changed O within 4 Å", "neighbours_(and_how_many_O_each_metal_has)": "Ga at 1.80 Å (4 O), Ga at 2.03 Å (3 O), In at 2.11 Å (5 O)", "from_the_defect_Å": 3.17, "in_the_perfect_film": "Ga at 1.83 Å (4 O), Ga at 1.89 Å (4 O), In at 2.20 Å (5 O)", "moved_from_there_Å": 0.05, "initial-state_shift_in_r²SCAN_eV": -0.07, "of_which_the_change_from_the_perfect_film_eV": -0.55, "shift_with_the_hole_eV": {"r²SCAN": -0.27, "LAK": -0.25, "HSE06": -0.29}}, {"line": "Ga 2p of atom 36", "is": "a metal with a share of the trapped electrons", "neighbours": "O at 1.96, 2.01 and 2.03 Å; nearest metal Ga at 3.11 Å", "from_the_defect_Å": 1.55, "in_the_perfect_film": "O at 1.82, 1.86, 1.88 and 1.89 Å; nearest metal Zn at 2.99 Å", "moved_from_there_Å": 0.26, "s_electrons_gained_in_r²SCAN": 0.2, "initial-state_shift_in_r²SCAN_eV": -0.17, "of_which_the_change_from_the_perfect_film_eV": -0.54, "shift_with_the_hole_eV": {"r²SCAN": -0.78, "LAK": -0.73, "HSE06": -0.85}}], "other_atoms_within_4_Å": {"columns": "the atom (and its neighbours), its distance from the defect in Å, its initial-state shift in r²SCAN, and the change in that from the perfect film, in eV", "rows": ["Ga 16 (5 O, was 6 O) 1.99 -0.24 0.30", "O 116 (Ga3) 2.29 -0.07 0.43", "Ga 59 (4 O, was 5 O) 2.41 0.10 0.22", "In 2 (5 O, was 6 O) 2.48 0.24 0.18", "O 75 (InGa2) 2.63 0.19 0.14", "O 117 (In2Ga2) 2.75 -0.18 0.19", "O 88 (Ga3) 2.77 0.04 0.06", "O 155 (Ga3) 2.98 -0.22 0.15", "O 86 (Ga3) 3.06 0.64 0.14", "O 167 (InGa2) 3.08 0.02 0.03", "O 123 (InGa2Zn) 3.08 -0.21 -0.32", "O 172 (Ga3) 3.12 -0.02 0.07", "O 80 (Ga3Zn) 3.15 0.03 -0.33", "Ga 31 (4 O) 3.19 -0.05 0.06", "Ga 14 (5 O) 3.43 0.27 0.20", "Ga 29 (4 O) 3.61 0.02 -0.22", "O 162 (InGa2) 3.72 -0.41 0.14", "Ga 27 (5 O) 3.80 -0.15 -0.07", "O 77 (Ga3) 3.80 -0.14 -0.01", "Ga 39 (4 O) 3.84 0.09 0.03", "O 160 (InGa2) 3.84 -0.51 0.11", "Ga 28 (5 O) 3.91 -0.13 -0.02"]}, "initial-state_shifts_in_r²SCAN_of_the_cell's_101_O": {"mean_change_from_the_perfect_film_of_the_14_within_4_Å_eV": 0.02, "greatest_eV": {"here": 0.75, "at_the_same_sites_in_the_perfect_film": 0.74}, "number_over_+0.8_eV": {"here": 0, "at_the_same_sites_in_the_perfect_film": 0}}, "mean_seconds_for_one_hole_on_16_vCPUs,_with_the_last_two_starting_from_r²SCAN's_orbitals": {"the start in PBEsol": 270, "r²SCAN": 440, "LAK": 464, "HSE06": 2847}, "run_times": ["r²SCAN ground state, with core levels and field gradients, in VASP, 2 runs (173 to 174 atoms): 731 to 761 s each on 16 vCPUs (AMD EPYC).", "single points with a core hole in r²SCAN, then LAK, then HSE06, in VASP, 2 runs (173 atoms): 3,968 to 4,077 s each on 16 vCPUs (AMD EPYC).", "LAK ground state, with core levels and field gradients, in VASP (173 atoms): 811 s on 16 vCPUs (Intel Xeon).", "HSE06 ground state, with core levels and field gradients, in VASP (173 atoms): 4,013 s on 16 vCPUs (AMD EPYC)."]}